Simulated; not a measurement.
{"formula": "MnAsS", "space_group": "Pmn2_1", "property": "altermagnetism and spin splitting", "method": {"name": "r²SCAN", "program": "dft", "known_error": "Its classing of a given order agreed with a second analysis for all 137 antiferromagnets in our tests, so it is as sure as the calculated order and structure."}, "notes": ["These values belong to the calculated collinear order, which may well not be the real one, and another order would have others.", "The remaining notes are on the crystal's structure and ground state.", "r²SCAN can give a metal moments that are too large, or that the real one lacks, and can choose the wrong order.", "r²SCAN's large moments on Mn made several metals' volumes over 5% too large in our tests."], "caution": "The crystal's structure or ground state is in some doubt; see the notes after the results.", "structure": {"cell": {"a": 3.696, "b": 4.997, "c": 6.098}, "sites": [["Mn", "2a", 0, 0.2307, 0], ["As", "2a", 0, 0.4391, 0.3862], ["S", "2a", 0, 0.0742, 0.615]], "relaxed_in": "r²SCAN", "starting_structure": "a calculated one from the Alexandria database"}, "values": {"is_altermagnet": false, "largest_spin_moment_within_a_sphere_μB": 3.79, "best_other_order_less_best_altermagnet_meV_per_magnetic_atom": -158}, "ground_state": {"method": "r²SCAN", "program": "dft", "energy_above_hull_meV_per_atom": 219, "magnetic_order": "antiferromagnetic"}, "notes_on_the_results": {"notes": ["In the calculated order, spins are parallel out to 3.70 Å, and opposed in all of the Mn–Mn pairs at 4.25 Å and in none at 4.47 Å. The real crystal's pattern can be another.", "It isn't an altermagnet, since a translation takes one spin's atoms to the other's, which makes the two spins' bands the same at every k-point. Of the orders that were searched, the best altermagnet lies 158 meV per Mn higher. That compares the best order of each sort on the structure and k-points of the search's rougher runs, and so leaves out what each gains by relaxing.", "The remaining notes are on the crystal's structure and ground state.", "The crystal's relaxation moved far from the starting structure.", "Another structure of this formula, one built by analogy with a form of CoAsS, in space group Pca2_1, lies 10 meV per atom below the crystal."]}}